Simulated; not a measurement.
{"formula": "Ho(OH)3", "space_group": "P6_3/m", "property": "electronic permittivity and Born charges", "method": {"name": "HSE06 perturbation theory, with the ions held, on the structure from r²SCAN", "program": "our DFT code", "known_error": "In our tests of HSE06 on 19 crystals without moments, the electronic permittivity was typically 2% from the measured one, and at worst 35% too low, but no tested crystal was molecular or hydrogen-bonded or had 4f in the core."}, "notes": ["The indices and the reflectance, at normal incidence, hold well below the gap and above the vibrations, and the polarisability is by Clausius and Mossotti's relation. A single permittivity is a mean over directions, and the single index and the reflectance follow from the mean electronic permittivity. The principal indices are listed lowest first, and the birefringence is their spread.", "Tensors have x along a and y in the plane of a and b, and a Born tensor is that of the atom at its site's listed position, with a row for each direction of the field.", "The structure's stability wasn't tested in HSE06.", "The remaining notes are on the crystal's structure and ground state.", "Ho is calculated as trivalent, with its 4f electrons held in the core, so their moment and levels are left out. Its PAW file is pslibrary's, regenerated with an added f projector that was set by agreement with VASP.", "The gap in r²SCAN is usually too narrow, but the 4f levels that are left out, above all Pr's and Tb's, can really lie inside a wide gap, and make the real one narrower still."], "caution": "The crystal's structure or ground state is in some doubt; see the notes after the results.", "values": {"electronic_permittivity": 3.03, "refractive_index": 1.74, "principal_refractive_indices": [1.724, 1.724, 1.772], "birefringence": 0.048, "reflectance_below_the_gap": 0.073, "electronic_polarisability_Å3_per_formula_unit": 5.67, "electronic_permittivity_tensor": [[2.97, 0, 0], [0, 2.97, 0], [0, 0, 3.14]], "born_charges_e": [{"site": "Ho", "mean": 3.59, "tensor": [[3.45, -0.01, 0], [0.01, 3.45, 0], [0, 0, 3.88]]}, {"site": "O", "mean": -1.57, "tensor": [[-1.12, -0.08, 0], [-0.06, -1.84, 0], [0, 0, -1.77]]}, {"site": "H", "mean": 0.38, "tensor": [[0.22, -0.04, 0], [-0.06, 0.43, 0], [0, 0, 0.47]]}]}, "structure": {"cell": {"a": 6.231, "c": 3.501}, "sites": [["Ho", "2c", "1/3", "2/3", 0.25], ["O", "6h", 0.396, 0.0842, 0.25], ["H", "6h", 0.2764, 0.1389, 0.25]], "relaxed_in": "r²SCAN", "starting_structure": "a measured one from the Crystallography Open Database"}, "ground_state": {"method": "r²SCAN", "program": "our DFT code", "energy_above_hull_meV_per_atom": 0, "magnetic_order_without_4f_moments": "none"}, "notes_on_the_results": {"notes": ["The remaining notes are on the crystal's structure and ground state.", "Learned potentials relaxed some other structures of this formula and put them higher, and DFT didn't calculate them, so one may still be lower."]}, "run_times": {"this_property": ["Our DFT code, HSE06 single point (14 atoms, 36 k-points): 20 s on 16 vCPUs (Intel Xeon).", "Our DFT code, HSE06 DFPT permittivity and Born charges with their ground state (14 atoms, 36 k-points, 4×4×4 k-mesh for the field's response in a reduced basis, 128-point k-mesh for the sum of the electric susceptibility, 16-point k-mesh for the exact exchange in that response): 4.9 min on 16 vCPUs (AMD EPYC).", "Together these used 84 vCPU-minutes."]}}